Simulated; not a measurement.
{"property": "core-level binding energies and their shifts (XPS)", "surface": "bare W(110)", "species": "thiophene (thiophene), adsorbed whole. 2 of its C are each bonded to 1 W of the surface; its S is bonded to 1 W of the surface; 2 of its C are each bonded to 2 W of the surface.", "structure_from": "r²SCAN+rVV10 in our DFT code relaxed it, after a search with a learned potential. It's the lowest structure found in which the adsorbate stays whole, but the search also met a lower product of a reaction. In that functional it lies at -3.07 eV from the clean slab and the free adsorbate.", "series": ["Core levels after adsorption of aromatic rings on bare W(110), changing the ring", "Core levels after adsorption of thiophene on the close-packed faces of bare metals, changing the metal", "Core levels after adsorption of thiophene on the metals, nitrides and oxides that meet in selective deposition, changing the surface"], "slab": "The slab was cut from the bulk crystal, with 4 atomic layers. The lowest 2 are held at the bulk's places. Here its cell has 64 W, 4 C, S and 4 H in all, on 1.13 nm², which makes 0.88 of the added species per nm².", "definition": "A binding energy is the energy that takes one electron out of that atom's core shell, with the other electrons relaxed and the nuclei held, as in the main line of an X-ray photoelectron spectrum (XPS). It counts from the Fermi level. For a shift from a gas, the clean face's work function is added. A shift is this line less the other, so that a positive one is a higher binding energy. Its initial-state part is the change in the depth of the shell's Kohn–Sham level without a hole, and its final-state part is the rest, which is negative where the hole is better screened. Satellites, multiplets and vibrations are left out.", "method": "Plane-wave PAW DFT in VASP 6.6.1, in r²SCAN, RPBE and PBEsol, all on that one structure, with a cutoff of 450 eV, real-space projectors, Gaussian smearing of 0.15 eV, a Γ-centred 3×3 mesh, and the Coulomb kernel cut off across the vacuum. The PAW files are W_sv_GW, C, S_GW and H. Each energy is the difference of two self-consistent total energies, with and without the hole (ΔSCF). The hole is spherical and has no spin, and the rest of the core is frozen. The runs have no spin. The electron goes to the Fermi level. Our own classical correction, for a charge and its mirror image with the calculated dipole, takes out the repulsion of the hole's periodic images. Charges are Bader's, from critic2, and count the hole's own. They're only a rough guide to a shift, since a hole makes its atom's basin swell, and the border between two atoms of one element moves easily. So a species' gain of Bader electrons overstates what the hole draws from the slab, most of all where its atom is bonded to the surface. A bond here is a distance within about 0.4 Å of the sum of two covalent radii.", "scale": "The calculation gives only differences, so each functional is made to match one measured line of each element, which no shift depends on: S 2p3/2 at 170.2 eV in H2S gas (as given by Jolly, 1980); C 1s at 290.84 eV in CH4 gas (as given by Wang and Chong, 2025); W 4f7/2 at 31.4 eV from the Fermi level in tungsten (as given by the X-Ray Data Booklet).", "known_errors": "Our lab check was on faces of metals, clean and with atoms or small molecules. r²SCAN missed 19 measured shifts of the substrate's own top atoms by 0.07 eV on average, or 20% of their mean size (RPBE by 0.06 eV and PBEsol by 0.06 eV), and by 0.1 at most, and had the right sign in 15 of the 15 of 0.2 eV or more. It missed 34 binding energies by 0.20 eV on average, or 0.05% (RPBE by 0.26 eV and PBEsol by 0.27 eV), and by 0.7 at most. In a change of those from one species or surface to another it missed by 0.29 eV, or 23% of the changes' mean size. That met our own marks. It had no case like this one, with such a species on this sort of substrate, so these values' errors may be larger. On the molecules by which we chose the PAW files, r²SCAN's shifts differed on average from those of all-electron PySCF, whose whole core relaxes, by 0.29 eV for S (6%; 6 molecules; 0.05 eV in the final-state part alone), 0.05 eV for C (1%; 10 molecules; 0.03 eV in the final-state part alone) and 0.07 eV for W (1%; 4 molecules; 0.03 eV in the final-state part alone). In tests on Al, Cu or Ru, a line moved by 0.02 eV on average and 0.07 at most with the holes twice as far apart, at the same coverage (6 holes, in PBEsol); by 0.01 eV on average and 0.02 at most with a finer k-mesh (6 holes, in PBEsol); by 0.04 eV on average and 0.14 at most with a cutoff of 600 eV and exact projectors (6 holes, in r²SCAN). At the top of a tall species the holes' distance moved one by 0.11 eV. No thicker slab of a metal was tested. No shift of a surface species from a free molecule was checked against measurements, and such a one also has the error of the face's vacuum level. The lines are for this coverage, and include the field of the species in the other cells. In three PBEsol tests outside metals, a quarter of the coverage moved a line by 0.14 to 0.37 eV, or 14 to 27% of the species' change to the vacuum level. A line also depends on its structure: bonds 0.02 Å shorter moved one molecule's Hf 4f by 0.22 eV.", "substrate": {"about": "Its own lines are of a hole in a supercell of 64 atoms of the bulk crystal, at the slab's calculated lattice. The scales' crystals have lattices of their own, so even a pure metal's line can differ a little from the one that sets its scale.", "binding_energy_eV": {"W 4f7/2": {"r²SCAN": 31.39, "RPBE": 31.39, "PBEsol": 31.39}}, "clean_face's_work_function_eV": {"r²SCAN": 4.92, "RPBE": 4.68, "PBEsol": 4.92}, "work_function_with_the_species_in_r²SCAN_eV": 4.08}, "lines": [{"line": "S 2p3/2", "atom": "S1", "which_is": "S in thiophene, bonded to 2 C, and to W of the surface", "atoms_like_it_with_itself": 1, "bond_lengths_ang": {"C": [1.81, 1.81], "surface W": [2.47]}, "height_over_the_clean_face's_outermost_heavy_atom_ang": 2.3, "binding_energy_eV": {"r²SCAN": 163.28, "RPBE": 163.31, "PBEsol": 163.34}, "shifts": [{"from": "free thiophene's S bonded to 2 C", "eV": {"r²SCAN": -1.64, "RPBE": -1.8, "PBEsol": -1.64}, "initial-state_part_in_r²SCAN_eV": 1.53, "final-state_part_in_r²SCAN_eV": -3.17}], "in_r²SCAN": {"bader_charge_without_and_with_the_hole_e": [-0.04, -0.18], "species'_gain_of_bader_electrons_with_the_hole": 0.81, "correction_for_the_hole's_images_already_included_eV": 0.0}}, {"line": "C 1s", "atom": "C2", "which_is": "C in thiophene, bonded to H and 2 C, and to 2 W of the surface", "atoms_like_it_with_itself": 2, "bond_lengths_ang": {"H": [1.08], "C": [1.47, 1.48], "surface W": [2.4, 2.5]}, "height_over_the_clean_face's_outermost_heavy_atom_ang": 2.1, "binding_energy_eV": {"r²SCAN": 284.39, "RPBE": 284.4, "PBEsol": 284.51}, "shifts": [{"from": "free thiophene's C bonded to H and 2 C", "eV": {"r²SCAN": -1.14, "RPBE": -1.26, "PBEsol": -1.09}, "initial-state_part_in_r²SCAN_eV": 1.96, "final-state_part_in_r²SCAN_eV": -3.1}], "in_r²SCAN": {"bader_charge_without_and_with_the_hole_e": [-0.33, -1.21], "species'_gain_of_bader_electrons_with_the_hole": 0.85, "correction_for_the_hole's_images_already_included_eV": 0.0}}, {"line": "C 1s", "atom": "C3", "which_is": "C in thiophene, bonded to H, C and S, and to W of the surface", "atoms_like_it_with_itself": 2, "bond_lengths_ang": {"H": [1.08], "C": [1.48], "S": [1.81], "surface W": [2.16]}, "height_over_the_clean_face's_outermost_heavy_atom_ang": 2.2, "binding_energy_eV": {"r²SCAN": 284.11, "RPBE": 284.14, "PBEsol": 284.26}, "shifts": [{"from": "free thiophene's C bonded to H, C and S", "eV": {"r²SCAN": -1.69, "RPBE": -1.81, "PBEsol": -1.65}, "initial-state_part_in_r²SCAN_eV": 1.17, "final-state_part_in_r²SCAN_eV": -2.86}], "in_r²SCAN": {"bader_charge_without_and_with_the_hole_e": [-0.39, -1.18], "species'_gain_of_bader_electrons_with_the_hole": 0.85, "correction_for_the_hole's_images_already_included_eV": 0.0}}, {"line": "W 4f7/2", "atom": "W4", "which_is": "surface W bonded to 10 W, and to 2 C of the species", "atoms_like_it_with_itself": 3, "bond_lengths_ang": {"W": "2.73 to 3.31", "species C": [2.16, 2.5]}, "height_over_the_clean_face's_outermost_heavy_atom_ang": 0.1, "binding_energy_eV": {"r²SCAN": 31.23, "RPBE": 31.22, "PBEsol": 31.22}, "shifts": [{"from": "the substrate's own line", "eV": {"r²SCAN": -0.16, "RPBE": -0.17, "PBEsol": -0.17}, "initial-state_part_in_r²SCAN_eV": -0.02, "final-state_part_in_r²SCAN_eV": -0.14}], "in_r²SCAN": {"bader_charge_without_and_with_the_hole_e": [0.32, -0.26], "range_of_the_like_atoms'_initial-state_shifts_from_this_one_eV": [0.0, 0.1], "correction_for_the_hole's_images_already_included_eV": 0.0}}, {"line": "W 4f7/2", "atom": "W5", "which_is": "surface W bonded to 10 W, and to S of the species", "atoms_like_it_with_itself": 1, "bond_lengths_ang": {"W": "2.69 to 3.19", "species S": [2.47]}, "height_over_the_clean_face's_outermost_heavy_atom_ang": 0.0, "binding_energy_eV": {"r²SCAN": 31.06, "RPBE": 31.07, "PBEsol": 31.08}, "shifts": [{"from": "the substrate's own line", "eV": {"r²SCAN": -0.33, "RPBE": -0.33, "PBEsol": -0.31}, "initial-state_part_in_r²SCAN_eV": -0.18, "final-state_part_in_r²SCAN_eV": -0.15}], "in_r²SCAN": {"bader_charge_without_and_with_the_hole_e": [0.15, -0.44], "correction_for_the_hole's_images_already_included_eV": 0.0}}], "agreement_of_the_functionals": {"shifts_whose_sign_they_agree_on": 5, "shifts_whose_sign_they_disagree_on": 0, "their_mean_span": "0.10 eV, or 10% of the shifts' mean size"}, "clean_face's_top_atoms'_binding_energies_in_r²SCAN_eV": ["W bonded to 10 W, 0.0 Å deep: 31.16", "W bonded to 14 W, 2.2 Å deep: 31.40"], "structure": {"about": "In Å, with z along the outward normal. The atoms with lines are numbered, and the rest of the species and the slab's nearest atoms follow.", "cell_ang": [[10.951, 0.0, 0.0], [-3.65, 10.325, 0.0], [0.0, 0.0, 20.0]], "atoms": ["S1 0.00 0.00 0.00", "C2 -2.51 0.88 -0.22", "C3 -1.76 -0.40 -0.11", "W4 -2.10 -0.54 -2.24", "W5 0.73 -0.52 -2.30", "C -1.66 2.07 -0.22", "C -0.21 1.79 -0.11", "H -3.47 0.92 0.27", "H -2.03 2.97 0.27", "H 0.36 2.34 0.63", "H -2.09 -1.12 0.63", "W -0.19 2.16 -2.24", "W -2.94 2.08 -2.26", "W 1.58 -3.07 -2.35", "W 3.42 -0.47 -2.35", "W -0.24 -1.77 -4.50", "W 1.59 0.82 -4.50", "W -1.14 -3.10 -2.36", "W -4.82 -0.50 -2.38", "W -2.97 -1.79 -4.53", "W -1.14 0.81 -4.51", "W 2.50 -1.77 -4.52", "W -3.88 -3.08 -2.36", "W -3.87 0.80 -4.51", "W 2.54 2.11 -2.36", "W 2.51 -5.61 -2.38"]}, "run_times": ["the ground state of a slab in VASP, in PBEsol and then RPBE and then r²SCAN (73 atoms): 3,259 s on 16 vCPUs (AMD EPYC).", "a core hole of a slab in VASP, in PBEsol and then RPBE and then r²SCAN, 5 runs (73 atoms): 2,899 to 8,094 s each on 16 vCPUs (AMD EPYC, Intel Xeon)."]}